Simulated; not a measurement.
{"formula": "CrPt5Sb", "space_group": "P4/mmm", "property": "relaxed structure and formation energy", "method": {"name": "r²SCAN", "program": "our DFT code", "known_error": "On magnetic metals in our tests, it missed measured formation enthalpies by 0.08 eV per atom and volumes by 2% on average. Its competing phases and elements may have used any of our builds. Put on one zero, their energies agreed within 0.13 meV per atom in nine of ten, but about one magnetic run in fifty ended in another state."}, "notes": ["A learned potential took the relaxation's first steps, and DFT finished it. No distortion of lower symmetry was looked for, except any that an order of spins or orbitals brings, so the crystal may be unstable against one.", "The values with spin–orbit coupling rest on a further run, with no atom moved and the spins started along c. All the others leave it out. In our tests on six compounds, our DFT code and VASP differed by 0.01 eV per atom on average in the coupling's effect on the formation energy.", "The hull is built from a list of measured and predicted phases of these elements, in the same method. Most of those were relaxed by a learned potential and then loosely by DFT, which in a few left the potential's cell as it was.", "In our tests the cohesive energies of 22 transition metals missed by 0.4 eV per atom on average, and a compound carries its elements' errors in proportion.", "The states at the Fermi level are averaged over about 0.1 eV.", "A label such as Pt1 counts that element's sites, in the structure's order.", "Our list of phases has no other structure of this formula, so none was compared.", "r²SCAN puts the magnetic metals Cr, Fe and Co too low in energy beside many of their compounds, so one that has been made can seem unstable, most of all where that element is among its competing phases. In our tests, the formation energies of CoSb, Co₂P, Zr₂Co, HfCo₂, FeGe, FeSi and Cr₃Si lay about 0.1 to 0.2 eV per atom above measured ones, but those of Pt's alloys with Cr or Fe (CrPt₃, FePt, FePt₃ and Fe₃Pt) lay about as far below.", "r²SCAN can give a metal moments that are too large, or that the real one lacks, and can choose the wrong order."], "values": {"formation_energy_eV_per_atom": -0.335, "energy_above_hull_meV_per_atom": 0, "cohesive_energy_eV_per_atom": 5.25, "band_gap_eV": 0.0, "states_at_fermi_level_per_eV_per_atom": 0.79, "unenhanced_sommerfeld_coefficient_mJ_per_K2_per_mol_of_atoms": 1.87, "density_g_per_cm3": 16.25, "volume_Å3_per_atom": 16.77, "magnetic_order": "ferromagnetic", "kind_of_order_is_decided_in_this_method": true, "net_moment_μB_per_formula_unit": 3.38, "formation_energy_with_spin_orbit_eV_per_atom": -0.303, "band_gap_with_spin_orbit_eV": 0.0, "states_at_fermi_level_with_spin_orbit_per_eV_per_atom": 0.74, "dimensions_of_bonding": 3, "is_polar": false, "nearest_neighbours_Å": {"Pt–Sb": 2.7, "Cr–Pt": 2.77}, "neighbours": {"Cr": "12 Pt at 2.77 Å [cuboctahedron]", "Pt1": "4 Cr at 2.77 Å and 8 Pt at 2.77 Å [cuboctahedron]", "Pt2": "2 Sb at 2.70 Å, 6 Pt at 2.77 Å and 2 Cr at 2.77 Å", "Sb": "8 Pt at 2.70 Å [distorted cube]"}, "shortest_distances_of_other_pairs_Å": {"Cr–Cr": 3.92, "Sb–Sb": 3.92}, "lowest_mixture_of_other_formulas": [{"formula": "CrPt3", "space_group": "Pm-3m", "share_of_atoms": 0.571, "formation_energy_eV_per_atom": -0.334, "structure_is_from": "the Materials Project"}, {"formula": "Pt5Sb2", "space_group": "Cmcm", "share_of_atoms": 0.25, "formation_energy_eV_per_atom": -0.302, "structure_is_by_analogy": true}, {"formula": "Pt3Sb2", "space_group": "R32", "share_of_atoms": 0.179, "formation_energy_eV_per_atom": -0.387, "structure_is_from": "our own calculations"}], "energy_above_that_mixture_meV_per_atom": 0}, "structure": {"cell": {"a": 3.921, "c": 7.638}, "sites": [["Cr", "1a", 0, 0, 0], ["Pt", "1c", 0.5, 0.5, 0], ["Pt", "4i", 0, 0.5, 0.2569], ["Sb", "1d", 0.5, 0.5, 0.5]], "relaxed_in": "r²SCAN", "before_relaxation": {"source": "a calculated one from the Alexandria database", "space_group": "P4/mmm", "cell": {"a": 3.944, "c": 7.695}, "sites": [["Cr", "1a", 0, 0, 0], ["Pt", "1c", 0.5, 0.5, 0], ["Pt", "4i", 0, 0.5, 0.2549], ["Sb", "1d", 0.5, 0.5, 0.5]]}}, "notes_on_the_results": {"notes": ["The formation energy is relative to antiferromagnetic bcc Cr, fcc Pt and rhombohedral Sb."]}, "run_times": {"relaxation_and_ground_state": ["The learned potential PET-OMat, first guess at the structure, which DFT may not use (7 atoms): 8 s on 4 vCPUs (AMD EPYC).", "Our DFT code, r²SCAN single point, 10 runs (spin-polarised): from 9 s (7 atoms, 72 k-points) to 28 s (7 atoms, 810 k-points) on 4 vCPUs (AMD EPYC), summing to 3.3 min.", "Our DFT code, r²SCAN single point, 4 runs (spin-polarised): from 9 s (14 atoms, 392 k-points) to 16 s (28 atoms, 100 k-points, light settings) on 16 vCPUs (AMD EPYC), summing to 52 s.", "Our DFT code, r²SCAN relaxation, 4 runs (spin-polarised): from 11 s (7 atoms, 384 k-points, 5 steps) to 16 s (7 atoms, 784 k-points, 4 steps) on 16 vCPUs (AMD EPYC), summing to 58 s.", "Our DFT code, r²SCAN single point with band energies (7 atoms, 784 k-points, bands at 175 k-points, spin-polarised): 15 s on 16 vCPUs (AMD EPYC).", "Our DFT code, r²SCAN single point with density of states (7 atoms, 144 k-points, 1,152-point k-mesh for the density of states, spin-polarised): 24 s on 4 vCPUs (AMD EPYC).", "Our DFT code, r²SCAN+SOC single point with density of states (7 atoms, 144 k-points, 1,152-point k-mesh for the density of states): 23 s on 16 vCPUs (AMD EPYC).", "Together these used 55 vCPU-minutes."]}}